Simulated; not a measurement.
{"formula": "BiGaSe3", "space_group": "Ama2", "property": "Seebeck coefficient against doping and temperature", "of": {"carriers": "holes"}, "method": {"name": "Boltzmann equation at a constant relaxation time, on HSE06's bands with spin–orbit coupling, as our own script fitted them to its levels and r²SCAN's", "program": "The DFT code and BoltzTraP2 26.3.1", "known_error": "In our only tests with gaps over 1 eV in r²SCAN, on three oxides and TiCoSb, whose gaps reach 2.2 eV, it fell short of all 14 measured coefficients, typically by a third. Our checks add no k-points between the lines that a note describes, so a value can occasionally be off by several times what they show, above all where many bands cross near an edge, as in a supercell."}, "notes": ["Each mass is that of one parabolic band with as many holes and the same conductivity or Seebeck coefficient.", "The values without an axis are for grains of all orientations side by side.", "While one sign of carrier conducts, the coefficient depends on how the relaxation time changes with energy, and not on its length. The second set of values has scattering in proportion to the density of states, which in doped crystals missed measurements by more, nearly always falling short, and sometimes had the wrong sign.", "The highest power factor is sought among the dopings of 10¹⁷ to 10²¹ per cm³ that give the coefficient the carriers' own sign, and leave the Fermi level within 0.5 eV of the gap.", "Doping only moves the Fermi level in the static crystal's bands, which is crude at 10²¹ per cm³. Phonon drag and polarons are left out, and whether the crystal can be so doped or so heated isn't calculated.", "The remaining notes are on the crystal's structure and ground state.", "Without spin–orbit coupling, the gap in r²SCAN+rVV10 of a compound of Pb, Bi or Po can be far wider than the real one, as it is in PbTe and Bi₂Te₃.", "With spin–orbit coupling a gap in r²SCAN+rVV10 is usually too narrow, so it needn't be nearer the real one than the gap without."], "values": {"net_doping_per_cm3": [1e+18, 1e+19, 1e+20, 1e+21], "seebeck_coefficient_microvolt_per_K": {"300 K": [569, 375, 205, 76], "600 K": [689, 491, 298, 119], "900 K": [736, 539, 342, 152]}, "seebeck_coefficient_with_scattering_by_density_of_states_microvolt_per_K": {"300 K": [464, 269, 98, 53], "600 K": [596, 399, 213, 91], "900 K": [668, 475, 282, 122]}, "seebeck_coefficient_by_axis_microvolt_per_K": {"a": {"300 K": [570, 375, 205, 78], "600 K": [692, 494, 301, 124], "900 K": [742, 544, 347, 159]}, "b": {"300 K": [562, 367, 195, 59], "600 K": [670, 472, 278, 96], "900 K": [714, 518, 320, 132]}, "c": {"300 K": [577, 383, 219, 90], "600 K": [702, 504, 310, 122], "900 K": [738, 540, 342, 144]}}, "conductivity_over_relaxation_time_1e18_per_ohm_m_s": {"300 K": [0.026, 0.26, 2.4, 18], "600 K": [0.02, 0.2, 1.9, 16], "900 K": [0.017, 0.17, 1.6, 14]}, "conductivity_over_relaxation_time_by_axis_1e18_per_ohm_m_s": {"a": {"300 K": [0.052, 0.51, 4.8, 36], "600 K": [0.04, 0.4, 3.9, 33], "900 K": [0.034, 0.34, 3.4, 30]}, "b": {"300 K": [0.016, 0.16, 1.5, 9.7], "600 K": [0.011, 0.11, 1.1, 7.8], "900 K": [0.0085, 0.085, 0.83, 6.6]}, "c": {"300 K": [0.0096, 0.095, 0.89, 8.2], "600 K": [0.0081, 0.081, 0.8, 7.3], "900 K": [0.0071, 0.071, 0.7, 6.3]}}, "undoped_seebeck_coefficient_microvolt_per_K": {"900 K": -311}, "undoped_seebeck_coefficient_with_scattering_by_density_of_states_microvolt_per_K": {"900 K": -747}, "undoped_seebeck_coefficient_by_axis_microvolt_per_K": {"a": {"900 K": -37}, "b": {"900 K": -665}, "c": {"900 K": -311}}, "undoped_conductivity_over_relaxation_time_1e18_per_ohm_m_s": {"900 K": 0.00066}, "undoped_conductivity_over_relaxation_time_by_axis_1e18_per_ohm_m_s": {"a": {"900 K": 0.00095}, "b": {"900 K": 0.00074}, "c": {"900 K": 0.00028}}, "undoped_carriers_of_each_sign_per_cm3": {"900 K": 1.3e+16}, "fermi_level_below_the_valence_band_top_eV": {"300 K": [-0.1, -0.04, 0.03, 0.14], "600 K": [-0.27, -0.15, -0.03, 0.13], "900 K": [-0.47, -0.29, -0.11, 0.1]}, "conductivity_mass_in_electron_masses": {"300 K": [1.1, 1.1, 1.2, 1.6], "600 K": [1.4, 1.4, 1.5, 1.8], "900 K": [1.7, 1.7, 1.7, 2.0]}, "seebeck_mass_in_electron_masses": {"300 K": [1.8, 1.8, 2.2, 2.6], "600 K": [2.3, 2.3, 2.3, 2.2], "900 K": [2.2, 2.2, 2.2, 2.1]}, "highest_power_factor_over_relaxation_time_1e10_W_per_m_K2_s": {"300 K": 14, "600 K": 26, "900 K": 34}, "doping_at_that_power_factor_per_cm3": {"300 K": 4e+20, "600 K": 5e+20, "900 K": 7e+20}, "seebeck_coefficient_at_that_power_factor_microvolt_per_K": {"300 K": 124, "600 K": 168, "900 K": 177}, "gap_of_these_bands_eV": 1.48}, "structure": {"cell": {"a": 4.016, "b": 22.262, "c": 6.473}, "sites": [["Bi", "4b", 0.25, 0.162, 0], ["Ga", "4b", 0.25, 0.3841, 0.0516], ["Se", "4b", 0.25, 0.0681, 0.7096], ["Se", "4b", 0.25, 0.2865, 0.2119], ["Se", "4b", 0.25, 0.4114, 0.6987]], "relaxed_in": "r²SCAN+rVV10", "starting_structure": "a calculated one from the Alexandria database"}, "ground_state": {"method": "r²SCAN+rVV10", "program": "dft", "energy_above_hull_meV_per_atom": 35, "magnetic_order": "none"}, "notes_on_the_results": {"notes": ["The bands are r²SCAN's, corrected by a fit to HSE06's own levels at 36 k-points. Near the edges the fit misses a point that is left out of it by about 4 meV, on average.", "The bands have a gap of 1.48 eV, against a gap of 1.22 eV in r²SCAN with spin–orbit coupling.", "Within 0.3 eV of their top, the valence bands have maxima at a point near k = (0.17, 0, 0) (2 valleys, in one spin–orbit branch), at a point near k = (0.16, 0, 0) (2 valleys, in one spin–orbit branch, 0.07 eV lower), at the zone-boundary point k = (0, 1, 0) (one valley, 0.10 eV lower) and at a point near k = (0.12, 0.98, 0.25) (2 valleys, in one spin–orbit branch, 0.28 eV lower). Here k is in the reciprocal axes of the conventional cell. Valleys with a barrier of under 15 meV between them count as one. Where the coupling parts the spins, a valley that is named for a point may lie beside it. Where two bands cross, the interpolation can make the crossing look like a valley.", "The sums count the calculated bands' states within 1.2 eV of the band edges, with BoltzTraP2's limit on the Fermi function's argument (fd._FD_XMAX) set to 60. For the second set, our script finds the mean squared velocity at each energy in bins of 0.005 meV, on up to eight randomly shifted k-meshes.", "BoltzTraP2 interpolated the bands from 1,031 k-points that symmetry leaves distinct, and misses further points near the edges by about 1 meV. The crystal's lattice planes lie up to 11.1 Å apart, so each k-point near a band edge was put on a line of 16 across the zone, at right angles to those planes. As a check, the sums were repeated with lines of half as many, and with a Fourier series that is smoother from one line to the next, each time with other random shifts. That changes the given tables of Seebeck coefficients and conductivities by 2% or less, with a coefficient's size taken as at least 86 μV/K and at most 500.", "The undoped values hang on the gap, and the coefficient above all on the assumption that electrons and holes have the same relaxation time. At 900 K they hold only for a perfect crystal, since a real one's defects can outnumber so few carriers. At 300 and 600 K so few carriers cross the gap that they aren't given."]}, "run_times": {"this_property": ["r²SCAN single point, 2 runs (10 atoms): 14 s (36 k-points) and 51 s (144 k-points) on 4 vCPUs (Intel Xeon).", "r²SCAN single point with band energies, 2 runs (10 atoms, 36 k-points): 14 s (bands at 11 k-points) and 25 s (bands at 62 k-points) on 4 vCPUs.", "r²SCAN+SOC single point with band energies, 7 runs (10 atoms, 36 k-points): from 17 s (bands at 7 k-points) to 74 s (bands at 67 k-points) on 16 vCPUs (Intel Xeon), summing to 5.2 min.", "Gaussian-process model of a hybrid's correction to the bands, 3 runs: 2 s each on 4 vCPUs (AMD EPYC), summing to 6 s.", "HSE06+SOC single point with band energies, 2 runs (10 atoms, 12 k-points, light settings): 2.7 min (bands at 12 k-points) and 8.2 min (bands at 18 k-points) on 16 vCPUs (Intel Xeon).", "r²SCAN+SOC single point with band energies, 8 runs (10 atoms, 36 k-points, bands at 100 k-points): 89 s to 2.8 min each on 16 vCPUs (Intel Xeon), summing to 19 min.", "BoltzTraP2, band interpolation and Boltzmann transport, 3 runs (10 atoms, 22 bands): from 64 s (579 irreducible k-points) to 80 s (1,031 irreducible k-points) on 4 vCPUs (Intel Xeon), summing to 3.5 min.", "BoltzTraP2, band interpolation and search for valleys (10 atoms, 22 bands, 237 irreducible k-points): 14 s on 4 vCPUs (Intel Xeon).", "Together these used 9.7 vCPU-hours."]}}